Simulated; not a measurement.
{"title": "Selective deposition: binding and first reactions of Mo(CO)₆ [hexacarbonylmolybdenum] on Cu₂O(100) with 5.6 bridging OH per nm² (a model of copper's native oxide)", "notation": "A star marks what is bound to the surface. CO is carbonyl.", "series": [{"series": "Selective deposition: Mo(CO)₆ [hexacarbonylmolybdenum] on each surface", "what_changes": "the surface"}, {"series": "Selective deposition: each precursor on Cu₂O(100) with 5.6 bridging OH per nm² (a model of copper's native oxide)", "what_changes": "the precursor"}], "method": {"slab": "The slab was cut from the bulk crystal, with 4 planes of Cu, and an H on each outer O of both sides, so that every Cu is Cu(I) with two bonds. The whole slab was relaxed, and its lower half then held. Three anneals of 1.5 ps from 550 K in r²SCAN+rVV10 found no lower form. For this record DFT relaxed all but the 56 held atoms of the slab's 120 (Cu₆₄H₁₆O₄₀), in a periodic cell of 11.96 by 11.96 Å at 90° (1.43 nm²) that is 30 Å high.", "dft": "Plane-wave PAW DFT, with a cutoff of 540 eV (around which the plane waves fade out), the Γ point alone, Gaussian smearing of 0.01 eV and a dipole correction. Each gas is one molecule in a box, at the same cutoff. Structures were converged on r²SCAN+rVV10's own forces, to 0.03 eV/Å unless a doubt says otherwise, by our optimiser, in which a learned potential only chooses the next point. Each energy is then a single point with a search for lower electronic states, magnetic ones included. The values in HSE06-D3(BJ), optB88-vdW and rev-vdW-DF2 are such single points on r²SCAN+rVV10's structures, and not those methods' own minima or saddles. ωB97M-V was run only where r²SCAN+rVV10 gives the slab a gap of over 1.2 eV in all the states concerned.", "search_for_poses": "Poses of the whole molecule were proposed by the learned potential PET-MAD-S 1.6.0 and another learned potential, from 240 starts and by brief heating. DFT relaxed 6 of the lowest. The bound state is the lowest that stayed whole, of those and of the reactions' own starts, and a lower one may exist.", "search_for_reactions": "The sorts of reaction were chosen by rule, from the molecule's groups and the face's sites. Each was searched with the potential PET-MAD (PET-MAD-S 1.6, learned from r²SCAN without spin), with D3(BJ) added, from many docked starts at a few sites of each kind and from the lowest poses, by climbing from half-made bonds and by driving them. A second search with a learned potential proposed further paths. DFT followed the likeliest paths of the likeliest sorts, going by their tops and by how firmly their products are held. A product is its own path's, and a lower one may lie at another site. A saddle has a negative curvature in DFT, and was followed down on both sides. No barrier was searched for between the gas, the bound state and a path's own start. A lower path, or another reaction altogether, may exist.", "warnings": "The optimiser's points go through the program's interface for dynamics, which can warn of a trajectory's energy whenever the search jumps to an unrelated structure. A real change of electronic state at a given structure shows against its single point, and is then listed as a doubt.", "states": "All of these are r²SCAN+rVV10's, unless a key names another method. An atom's number is its place in the cell, and a bonded neighbour is any atom within about 1.3 times the sum of the covalent radii, which at a saddle can be a mere contact. Energies count from the surface before the step, with any arriving gas far away. An imaginary wavenumber is from DFT's curvature along a direction that the optimiser's model gave, so its size is a lower limit. A slab's gap and edges are those of the whole thin slab at its k-points, surface states and underside included, so they aren't the material's own. Where a molecule has no bound empty level, its LUMO is a state of its box. The dipole is the whole cell's, and is positive where its positive end is on top. Lists of vibrations hold the other atoms still, and so can give a smaller imaginary one. Positions are those of the molecule and the atoms that hold it, with the vacuum along +z."}, "known_errors": ["This method's transition states missed our check against measurements: r²SCAN+rVV10 put 18 of 19, mostly of small molecules on silicon and metals, lower against the gas than experiments do, and was off by 0.38 eV on average (76% of their mean size, or 3.7 decades in a rate at 250 °C), and rev-vdW-DF2 by 0.30 eV (59%). A second check judged r²SCAN+rVV10's mean errors by pass marks that we fixed beforehand. Its measurements are mostly of small molecules, and its desorptions mostly of weakly bound ones, near 200 K. The 55 free-energy barriers to desorption from metals were 22% off, mostly too high, which passes, but is no better than guessing one value for all (rev-vdW-DF2 was 30% off, mostly too low, and misses). Without Au and Ag r²SCAN+rVV10's error is 32%, which would miss. The 31 on bare oxides and graphite were 18% off, which passes (rev-vdW-DF2 was 29% off, and misses). The 20 prefactors of desorption were 1.5 decades off, mostly too high, which only just passes, but is no better than guessing one value for all. The 16 free-energy barriers to a first reaction on metals were 26% off, mostly too low, which misses (rev-vdW-DF2 was 26% off, mostly too low, and misses). The 14 free-energy barriers to a layer's decomposition on metals were 51% off, mostly too high, which misses, and is no better than guessing one value for all (rev-vdW-DF2 was 50% off, and misses). The worst was four times too high, in a perfect layer that left its fragments no free site, and 3 more layers gave no value. The 10 chances that a precursor reacts at a collision were 4.2 decades off, too high in 8, which misses, and is no better than guessing one value for all (rev-vdW-DF2 was 4.0 decades off, too high in 8, and misses). About half of those references are our estimates from the dose that saturates a face, whereas the calculation is for its best site. The 12 chances that H₂ or CH₄ reacts at a collision with a metal were 1.6 decades off, too high in 12, which passes (rev-vdW-DF2 was 1.0 decades off, too high in 10, and passes). The 43 full layers' densities were 27% off, which misses. On metals the outcome was right for 42 of 43 molecules that react on heating, and 18 of 27 that leave whole, which misses. Another 5 of its slowest cases hadn't ended. No rate was checked for a precursor of Mo, Ru or Hf, on a native oxide, or for any precursor on a layer.", "In r²SCAN+rVV10, 39 bound states moved by 0.02 eV on average (1% of the binding), and by 0.2 eV at most. The tops of 34 fastest reactions moved by 0.11 eV (11% of the barrier): four were lower by 0.1 to 0.5 eV, and three were higher, the worst by 0.8 and 1.2 eV. Once a slower reaction's top fell by 0.5 eV, which made it the fastest. Both searches share their potentials and their rules for sites, so they can miss the same path.", "Outside the rates, energies are electronic ones, extrapolated to no smearing, with no zero-point, thermal or entropy terms and no spin–orbit coupling. They hold for this slab and coverage, and the slab's size wasn't varied for this case.", "The face is one ideal slab, without steps, defects or impurities other than any that its description names, and it carries one such molecule in each cell.", "These are calculated steps on ideal slabs, and no forecast of whether or where a film grows, even where the methods agree. A rule that we built on such steps called 22 of 50 published cases of selective deposition rightly (44%), where always saying “no selectivity” gets 25."], "doubts": ["A real native oxide is disordered, can have Cu(II) at its top, and has the metal beneath it. This slab has none of those, and no Cu that lacks a bond."], "binding": {"value": {"quantity": "adsorption energy, which is negative where it binds. With its sign turned it's the barrier to desorption, if none lies in the way of adsorption", "eV": {"r²SCAN+rVV10": -0.56, "HSE06-D3(BJ)": -0.67, "optB88-vdW": -0.58, "rev-vdW-DF2": -0.4}, "agreement": "The slab's 4 methods with dispersion agree on the sign, and span 0.27 eV, or 48% of r²SCAN+rVV10's value."}, "relaxed_poses_above_the_lowest_in_r²SCAN+rVV10_eV": "0.00, 0.00, 0.01, 0.01, 0.01, 0.05. These are the relaxations' own energies, before any search for a lower magnetic state.", "held_by": "3 hydrogen bonds between its O and the face's H", "shortest_distances_Å": {"its O to the face's H": 2.04}, "states": {"the surface alone": {"bonded_neighbours_Å": {"H117": "O101 0.97", "H118": "O102 0.97"}, "bader_charges_e": {"H117": 0.57, "H118": 0.57}, "gap_eV": {"r²SCAN+rVV10": 1.15, "HSE06-D3(BJ)": 2.39}, "band_edges_from_the_vacuum_eV": {"r²SCAN+rVV10": {"highest_filled": -4.16, "lowest_empty": -3.0}, "HSE06-D3(BJ)": {"highest_filled": -4.9, "lowest_empty": -2.51}}, "dipole_e_Å": 0.01}, "the free molecule": {"bonded_neighbours_Å": {"Mo121": "C130 2.05, C122 2.05, C128 2.05, C126 2.05, C124 2.05, C132 2.05", "O125": "C124 1.14", "O127": "C126 1.14"}, "bader_charges_e": {"Mo121": 1.45, "O125": -1.18, "O127": -1.18}, "homo_lumo_gap_eV": {"r²SCAN+rVV10": 3.91, "HSE06-D3(BJ)": 4.64}}, "the bound molecule": {"bonded_neighbours_Å": {"H117": "O101 0.96", "H118": "O102 0.97", "Mo121": "C126 2.04, C122 2.05, C124 2.05, C130 2.05, C132 2.05, C128 2.06", "O125": "C124 1.14", "O127": "C126 1.14"}, "bader_charges_e": {"H117": 0.6, "H118": 0.58, "Mo121": 1.46, "O125": -1.2, "O127": -1.2, "sum over the atoms from the gas": -0.04}, "gap_eV": {"r²SCAN+rVV10": 1.15, "HSE06-D3(BJ)": 2.4}, "dipole_e_Å": 0.03}}, "vibrations": {"method": "r²SCAN+rVV10, harmonic, with imaginary wavenumbers written as negative", "moving_atoms": "C6HMoO6", "zero_point_energy_less_the_reactants_eV": 0.02, "wavenumbers_per_cm": [3661, 2157, 2064, 2060, 2042, 2020, 2019, 827, 619, 618, 616, 593, 530, 526, 524, 485, 484, 482, 427, 413, 407, 391, 388, 386, 342, 340, 339, 106, 96, 91, 84, 82, 76, 66, 63, 58, 36, 36, 25, 23, 20, 8]}, "positions_Å": "O101 -3.23 5.98 15.02; O102 0.09 8.98 15.08; H117 -2.50 5.98 15.66; H118 0.94 9.02 15.53; Mo121 1.66 5.97 18.74; C122 0.94 7.40 20.02; O123 0.53 8.19 20.74; C124 2.31 7.48 17.51; O125 2.63 8.37 16.87; C126 -0.11 5.97 17.72; O127 -1.10 5.97 17.15; C128 3.47 5.97 19.72; O129 4.48 5.97 20.24; C130 0.94 4.53 20.02; O131 0.53 3.74 20.74; C132 2.32 4.46 17.51; O133 2.64 3.57 16.87"}, "reactions": [{"sort": "loss of its CO to the gas", "equation": "Mo(CO)₆ → Mo(CO)₅* + CO", "reacting_bonds": {"where_the_path's_search_began": "at an OH bonded to two Cu", "bonds_to_form": ["Mo121–O102"], "bonds_to_break": ["Mo121–C122"]}, "outcome": "One saddle was found on the path.", "values": [{"quantity": "barrier, from the bound molecule to the highest saddle", "eV": {"r²SCAN+rVV10": 0.89, "HSE06-D3(BJ)": 1.23, "optB88-vdW": 1.04, "rev-vdW-DF2": 1.09}, "agreement": "The slab's 4 methods with dispersion span 0.34 eV, or 38% of r²SCAN+rVV10's value."}, {"quantity": "energy of the highest saddle, from the reactants apart", "eV": {"r²SCAN+rVV10": 0.33, "HSE06-D3(BJ)": 0.56, "optB88-vdW": 0.47, "rev-vdW-DF2": 0.7}, "agreement": "The slab's 4 methods with dispersion agree on the sign, and span 0.37 eV, or 112% of r²SCAN+rVV10's value."}, {"quantity": "reaction energy with all the products on the surface, from the reactants apart", "eV": {"r²SCAN+rVV10": -0.34, "HSE06-D3(BJ)": 0.09, "optB88-vdW": 0.01, "rev-vdW-DF2": 0.22}, "agreement": "The slab's 4 methods with dispersion disagree on the sign, and span 0.56 eV, or 165% of r²SCAN+rVV10's value."}, {"quantity": "reaction energy with the by-product in the gas, from the reactants apart", "eV": {"r²SCAN+rVV10": 0.19, "HSE06-D3(BJ)": -0.02, "optB88-vdW": 0.2, "rev-vdW-DF2": 0.43}, "agreement": "The slab's 4 methods with dispersion lie on both sides of zero, and span 0.45 eV, or 237% of r²SCAN+rVV10's value."}, {"quantity": "desorption energy of the by-product, which includes the surface's relaxation afterwards, with no barrier searched for", "eV": {"r²SCAN+rVV10": 0.52, "HSE06-D3(BJ)": -0.11, "optB88-vdW": 0.19, "rev-vdW-DF2": 0.21}, "agreement": "The slab's 4 methods with dispersion disagree on the sign, and span 0.63 eV, or 121% of r²SCAN+rVV10's value."}], "states": [{"state": "the path's start", "is": "a minimum", "energy_eV": -0.55, "lengths_Å": {"Mo121–O102": 4.03, "Mo121–C122": 2.05}, "bonded_neighbours_Å": {"O102": "H118 0.97, Cu86 1.85, Cu94 1.86", "Mo121": "C124 2.05, C126 2.05, C122 2.05, C132 2.05, C128 2.06, C130 2.06", "C122": "O123 1.14, Mo121 2.05"}, "bader_charges_e": {"O102": -1.15, "Mo121": 1.46, "C122": 0.94, "sum over the atoms from the gas": -0.04}, "gap_eV": {"r²SCAN+rVV10": 1.15, "HSE06-D3(BJ)": 2.4}, "dipole_e_Å": 0.04}, {"state": "the saddle", "is": "a saddle", "energy_eV": 0.33, "lengths_Å": {"Mo121–O102": 2.61, "Mo121–C122": 2.62}, "angles_deg": {"C122–Mo121–O102": 61}, "imaginary_wavenumber_per_cm": 71, "bonded_neighbours_Å": {"O102": "H118 0.97, Cu86 1.85, Cu94 1.90", "Mo121": "C132 1.94, C124 2.03, C128 2.03, C126 2.06, C130 2.06, C122 2.62", "C122": "O123 1.16, Cu94 2.14, Mo121 2.62"}, "bader_charges_e": {"O102": -1.16, "Mo121": 1.49, "C122": 0.92}, "gap_eV": {"r²SCAN+rVV10": 1.15, "HSE06-D3(BJ)": 2.3}, "dipole_e_Å": -0.51, "other_bonds_since_the_reactants": "Cu94–C122 formed"}, {"state": "the path's end", "is": "a minimum", "energy_eV": -0.34, "lengths_Å": {"Mo121–O102": 2.33, "Mo121–C122": 3.84}, "bonded_neighbours_Å": {"O102": "H118 0.97, Cu86 1.86, Cu94 2.01, Mo121 2.33", "Mo121": "C132 1.96, C124 2.02, C126 2.03, C130 2.06, C128 2.06, O102 2.33", "C122": "O123 1.15, Cu94 1.79, Cu85 2.19"}, "bader_charges_e": {"O102": -1.21, "Mo121": 1.47, "C122": 0.91}, "gap_eV": {"r²SCAN+rVV10": 1.13, "HSE06-D3(BJ)": 2.34}, "dipole_e_Å": -0.66, "other_bonds_since_the_reactants": "Cu85–C122 and Cu94–C122 formed"}, {"state": "the surface after the step", "is": "a minimum", "lengths_Å": {"Mo121–O102": 2.31}, "bonded_neighbours_Å": {"O102": "H118 0.97, Cu86 1.88, Cu94 1.88, Mo121 2.31", "Mo121": "C132 1.96, C124 2.03, C126 2.04, C128 2.04, C130 2.06, O102 2.31"}, "bader_charges_e": {"O102": -1.2, "Mo121": 1.47}, "gap_eV": {"r²SCAN+rVV10": 1.1, "HSE06-D3(BJ)": 2.29}, "band_edges_from_the_vacuum_eV": {"r²SCAN+rVV10": {"highest_filled": -4.88, "lowest_empty": -3.77}, "HSE06-D3(BJ)": {"highest_filled": -5.61, "lowest_empty": -3.33}}, "dipole_e_Å": -0.56}, {"state": "the leaving gas", "is": "a molecule of CO", "bonded_neighbours_Å": {"C122": "O123 1.13"}, "bader_charges_e": {"C122": 1.21}, "homo_lumo_gap_eV": {"r²SCAN+rVV10": 7.82, "HSE06-D3(BJ)": 9.19}}], "vibrations_at_its_top": {"method": "r²SCAN+rVV10, harmonic, with imaginary wavenumbers written as negative", "moving_atoms": "C6H3MoO7", "zero_point_energy_less_the_reactants_eV": -0.02, "wavenumbers_per_cm": [3661, 3634, 3591, 2109, 2041, 1999, 1976, 1957, 1921, 833, 806, 753, 745, 636, 610, 608, 604, 577, 562, 540, 535, 517, 495, 478, 427, 422, 417, 407, 389, 379, 371, 337, 322, 248, 238, 158, 135, 102, 99, 91, 86, 83, 72, 67, 64, 55, 54, 33, 29, 19, -72]}, "positions_Å": {"the saddle": "Cu86 0.26 10.47 13.83; Cu94 0.25 7.55 14.05; O102 0.65 9.13 15.04; H118 1.61 9.19 15.19; Mo121 -0.51 9.13 17.38; C122 -0.51 6.93 15.95; O123 -0.76 5.82 16.16; C124 -2.50 8.97 16.96; O125 -3.64 8.90 16.83; C126 -0.49 11.09 16.76; O127 -0.53 12.24 16.70; C128 -0.59 7.47 18.55; O129 -0.66 6.62 19.32; C130 1.48 9.33 17.87; O131 2.57 9.49 18.17; C132 -1.03 9.95 19.06; O133 -1.34 10.45 20.05", "the surface after the step": "Cu86 0.08 10.41 13.79; Cu94 0.08 7.52 13.79; O102 0.38 8.97 14.95; H118 1.34 8.97 15.09; Mo121 -0.49 8.96 17.09; C124 -2.49 8.95 16.72; O125 -3.64 8.95 16.72; C126 -0.53 11.00 17.09; O127 -0.60 12.14 17.11; C128 -0.50 6.91 17.08; O129 -0.56 5.77 17.10; C130 1.43 8.98 17.82; O131 2.45 8.99 18.34; C132 -1.07 8.95 18.97; O133 -1.41 8.94 20.07"}}], "rates": {"about": "Rates are by transition-state theory, from each named method's energies on r²SCAN+rVV10's structures, with a value for each temperature. The spread is the range of the methods' logarithms. rev-vdW-DF2 and optB88-vdW are close kin, so their agreement shows little. Gases are ideal, with their translation, rigid rotation, symmetry number and spin. Calculated vibrations are r²SCAN+rVV10's harmonic ones, of the whole molecule and of the surface's light atoms that it engages. A small imaginary one counts as real, and any under 50 cm⁻¹ is raised to that. Every site is taken to cover 0.2 nm², to match the calculated one, to ignore its neighbours and to trap each molecule that strikes it while it's empty. Desorption follows from that by detailed balance. “At once” marks a constant over kT/h, about 10¹³ s⁻¹, where this theory fails and no spread is given. A reaction's rate is how fast an unreacted site is converted for good, if that were its only reaction. A product can fall back until its by-product leaves, or until a further step uses it up, which is assumed to take a second. Only the time that a site spends unreacted is counted, so a rate can exceed that step's. The rate includes the wait for a molecule, so it can't exceed the collisions, and methods that all reach that limit may still differ on the barrier. Tunnelling, other conformers and a weakly bound molecule's free gliding are left out, so the spread isn't the whole error. These are single steps on an ideal face, and not rates of growth.", "celsius": [150, 250, 350, 450], "gas_pressure_Pa": 10, "log10_collisions_with_a_site_per_second": [4.2, 4.2, 4.1, 4.1], "the_whole_molecule": {"vibrations": "calculated", "entropy_of_adsorption_J_per_mol_K_at_250_C_and_1_bar": -168, "desorption": {"log10_prefactor_per_second_at_250_C": 16.7, "arrhenius_activation_energy_eV_at_250_C": {"r²SCAN+rVV10": 0.44, "optB88-vdW": 0.47, "HSE06-D3(BJ)": 0.56}, "log10_rate_constant_per_second": {"r²SCAN+rVV10": [11.4, 12.5, "at once", "at once"], "rev-vdW-DF2": ["at once", "at once", "at once", "at once"], "optB88-vdW": [11.2, 12.2, 12.9, "at once"], "HSE06-D3(BJ)": [10.1, 11.4, 12.2, 12.8]}}, "log10_share_of_sites_taken_if_it_did_not_react": {"r²SCAN+rVV10": [-7.2, -8.3, -9.0, -9.5], "rev-vdW-DF2": [-9.1, -9.9, -10.3, -10.6], "optB88-vdW": [-7.0, -8.1, -8.8, -9.3], "HSE06-D3(BJ)": [-5.9, -7.2, -8.1, -8.7], "spread": [3.2, 2.7, 2.2, 1.9]}}, "reactions": [{"equation": "Mo(CO)₆ → Mo(CO)₅* + CO", "vibrations": "calculated", "over_its_transition_state_from_the_bound_molecule": {"log10_prefactor_per_second_at_250_C": 12.0, "arrhenius_activation_energy_eV_at_250_C": {"r²SCAN+rVV10": 0.86, "rev-vdW-DF2": 1.06, "optB88-vdW": 1.01, "HSE06-D3(BJ)": 1.2}, "log10_rate_constant_per_second": {"r²SCAN+rVV10": [1.8, 3.7, 5.1, 6.0], "rev-vdW-DF2": [-0.6, 1.8, 3.4, 4.6], "optB88-vdW": [-0.1, 2.3, 3.8, 5.0], "HSE06-D3(BJ)": [-2.3, 0.5, 2.3, 3.7], "spread": [4.1, 3.2, 2.8, 2.3]}}, "log10_reverse_rate_constant_per_second": {"r²SCAN+rVV10": [5.2, 6.7, 7.7, 8.5], "rev-vdW-DF2": [7.4, 8.5, 9.3, 9.8], "optB88-vdW": [7.7, 8.7, 9.4, 9.9], "HSE06-D3(BJ)": [7.5, 8.6, 9.3, 9.9], "spread": [2.5, 2.0, 1.7, 1.4]}, "desorption_of_its_by_product": {"log10_prefactor_per_second_at_250_C": 16.4, "arrhenius_activation_energy_eV_at_250_C": {"r²SCAN+rVV10": 0.44}, "log10_rate_constant_per_second": {"r²SCAN+rVV10": [11.2, 12.2, 12.8, "at once"], "rev-vdW-DF2": ["at once", "at once", "at once", "at once"], "optB88-vdW": ["at once", "at once", "at once", "at once"], "HSE06-D3(BJ)": ["at once", "at once", "at once", "at once"]}}, "log10_chance_that_a_colliding_molecule_reacts_before_it_leaves": {"r²SCAN+rVV10": [-9.6, -8.7, -8.1, -7.6], "rev-vdW-DF2": [-14.0, -12.2, -11.0, -10.1], "optB88-vdW": [-11.2, -10.0, -9.1, -8.5], "HSE06-D3(BJ)": [-12.3, -10.9, -9.9, -9.1], "spread": [4.4, 3.5, 2.9, 2.5]}, "log10_rate_per_site_per_second": {"r²SCAN+rVV10": [-5.4, -4.6, -3.9, -3.5], "rev-vdW-DF2": [-9.8, -8.1, -6.9, -6.0], "optB88-vdW": [-7.0, -5.8, -5.0, -4.4], "HSE06-D3(BJ)": [-8.1, -6.8, -5.8, -5.1], "spread": [4.4, 3.5, 3.0, 2.5]}}]}, "run_times": ["placing of the adsorbate's starts, by geometry alone: 4 s on 4 vCPUs (Intel Xeon).", "relaxations with a learned potential, and not DFT, 2 runs (133 atoms): 4 to 50 s each on one shared H100.", "anneals by molecular dynamics, and relaxations with a learned potential, and not DFT, 2 runs (131 to 133 atoms): 44 to 64 s each on one shared H100.", "search for poses with the learned potential PET-MAD-S 1.6.0 and D3 (133 atoms): 1,818 s on 16 vCPUs (AMD EPYC).", "r²SCAN+rVV10 relaxation, with the learned potential PET-MAD choosing the steps, 10 runs (120 to 133 atoms): 49 to 299 s each on 16 vCPUs (AMD EPYC).", "r²SCAN+rVV10 single point, with a search for lower electronic states, 8 runs (120 to 133 atoms): 110 to 253 s each on 16 vCPUs (AMD EPYC, Intel Xeon).", "r²SCAN+rVV10 relaxation of a molecule in the DFT code, with the learned potential PET-MAD choosing the steps, 2 runs (2 to 13 atoms): 13 to 85 s each on 8 vCPUs (AMD EPYC).", "r²SCAN+rVV10 single point of a molecule in the DFT code, with a search for lower electronic states, 2 runs (2 to 13 atoms): 13 to 46 s each on 8 vCPUs (AMD EPYC).", "search for the step's paths with the learned potential PET-MAD and D3(BJ) (133 atoms): 5,432 s on 16 vCPUs (AMD EPYC).", "first guesses at the step's saddles with the learned potential PET-MAD and D3(BJ) (133 atoms): 382 s on 16 vCPUs (AMD EPYC).", "searches for saddles and their ends with a learned potential, and not DFT, 3 runs (133 atoms): 31 to 209 s each on one shared H100.", "turning groups about their bonds, with no energies: 3 s on 4 vCPUs (AMD EPYC).", "checks of the proposed structures with the learned potential PET-MAD and D3(BJ) (133 atoms): 130 s on 8 vCPUs (Intel Xeon).", "r²SCAN+rVV10 search for saddles and their ends in the DFT code, with the learned potential PET-MAD choosing the steps (133 atoms): 2,742 s on 16 vCPUs (AMD EPYC).", "rev-vdW-DF2 single point of a molecule in the DFT code, with a search for lower electronic states, 2 runs (2 to 13 atoms): 11 to 25 s each on 8 vCPUs (AMD EPYC).", "optB88-vdW single point of a molecule in the DFT code, with a search for lower electronic states, 2 runs (2 to 13 atoms): 12 to 25 s each on 8 vCPUs (AMD EPYC).", "HSE06-D3(BJ) single point of a molecule in the DFT code, with a search for lower electronic states (13 atoms): 9 s on one H200.", "HSE06-D3(BJ) single point of a molecule in the DFT code, with a search for lower electronic states (2 atoms): 11 s on 8 vCPUs (AMD EPYC).", "rev-vdW-DF2 single point, with a search for lower electronic states, 2 runs (120 to 133 atoms): 61 to 122 s each on 16 vCPUs (AMD EPYC).", "optB88-vdW single point, with a search for lower electronic states, 2 runs (120 to 133 atoms): 51 to 100 s each on 16 vCPUs (AMD EPYC).", "HSE06-D3(BJ) single point, with a search for lower electronic states, 2 runs (120 to 133 atoms): 22 to 24 s each on one H200.", "rev-vdW-DF2 single points on 4 structures in the DFT code, with a search for lower electronic states (133 atoms): 532 s on 16 vCPUs (AMD EPYC).", "optB88-vdW single points on 4 structures in the DFT code, with a search for lower electronic states (133 atoms): 443 s on 16 vCPUs (AMD EPYC).", "HSE06-D3(BJ) single points on 4 structures in the DFT code, with a search for lower electronic states (133 atoms): 100 s on one H200.", "r²SCAN+rVV10 force constants by finite differences in the DFT code, 10 runs (120 to 133 atoms): 141 to 2,098 s each on 16 vCPUs (AMD EPYC).", "r²SCAN+rVV10 force constants by finite differences in the DFT code, 2 runs (2 to 13 atoms): 60 to 432 s each on 8 vCPUs (AMD EPYC)."]}